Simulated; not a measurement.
{"material": "amorphous Sm₀.₉Al₀.₁O₁.₀₉N₀.₂₇ on GaAs", "family": "amorphous insulators on silicon, germanium and other cubic channels", "design": {"channel": "GaAs", "host": "Sm", "guest": "Al", "share": 0.1, "nitrogen": 0.2}, "what": "one cell of amorphous Sm₀.₉Al₀.₁O₁.₀₉N₀.₂₇", "formula": "Al4Sm37N11O45", "method": "Quenched from the melt with the learned potential PET-MAD, which also gave the vibrations, and relaxed with its cell in r²SCAN (our DFT code). The gap with vibrations is from one snapshot, so its difference from the gap at rest is noisy. A gap is at Γ. It passes over one filled level for every 20 anions, and up to as many empty ones that are spread over fewer than ten atoms. The optical permittivity is from r²SCAN in VASP.", "check_against_measurements": {"summary": "This method failed its check, against internal photoemission from one group on 12 channels and photoemission from seven groups on silicon. Between channels, a change in the insulator's conduction edge over the channel's valence edge was 0.68 eV off (root mean square), where 0.5 was allowed and predicting no change gives 0.70. A change of insulator was 0.69 eV off for electrons, against 0.64, and 0.87 for holes, against 0.92. Without silica, both were about twice as far off as predicting no change. Against internal photoemission, the conduction edges of insulators other than silica lay 0.5 eV too low on silicon, on average, and 0.5 eV too high on germanium. Barriers for holes were 0.7 eV too high on average, and Al₂O₃'s and HfO₂'s on silicon 0.9 to 2.3 eV too high. Nine of the alloy channels weren't compared, SiGe among them. The channel's gap, which the barrier for electrons subtracts, is unchecked, as are the density, the permittivity and the bonds.", "properties": {}}, "known_limit": "Where our DFT code holds a lanthanide's 4f shell in the core, it uses pslibrary's PAW files with an added f projector. That projector was set by agreement with VASP, so a repeat in VASP isn't wholly independent.", "caveats": ["The learned potential treated Sm as Y. DFT has Sm with its 4f shell in the core, so the edges leave out any 4f levels.", "By our own rule, a cell is partly crystallised if its cations' strongest Bragg peak is over half a perfect crystal's. Glassy ones have 0.15 to 0.4 of it, and some lie between.", "The hybrid's gaps of these glasses can miss those of real films by about 2 eV either way. Silica's is 9.9 eV against a measured 8.9 (Afanas'ev and Stesmans, 2000)."], "quench_ps": 14.1, "partly_crystallised": false, "density_g_cm3": 6.678, "optical_permittivity_zz": 4.42, "gap_ev": {"r2scan": 2.531, "hse06": 3.259, "dielectric_dependent_pbe0": 3.804, "dielectric_dependent_pbe0_with_vibrations": 3.68}, "cations": {"Al": {"anions_around": 4.0, "median_bond_angstrom": 1.827}, "Sm": {"anions_around": 5.676, "median_bond_angstrom": 2.357}}, "largest_force_left_ev_angstrom": 0.011, "structure_from_learned_potential": {"lattice_angstrom": [[11.613, 0.0, 0.0], [0.0, 11.613, 0.0], [0.0, 0.0, 11.613]], "sites_fractional": [["O", 0.0494, 0.8268, 0.1159], ["O", 0.2188, 0.259, 0.7348], ["O", 0.4252, 0.9245, 0.5292], ["N", 0.5892, 0.3573, 0.4706], ["Sm", 0.1963, 0.205, 0.9134], ["Sm", 0.3718, 0.3863, 0.7698], ["O", 0.8854, 0.3185, 0.0879], ["Sm", 0.1121, 0.7913, 0.7465], ["Sm", 0.3194, 0.6238, 0.5125], ["O", 0.7639, 0.5375, 0.6834], ["O", 0.2155, 0.7197, 0.3511], ["Sm", 0.9487, 0.9743, 0.5121], ["N", 0.5482, 0.0103, 0.0059], ["O", 0.4945, 0.257, 0.7026], ["O", 0.8574, 0.0747, 0.3764], ["Al", 0.929, 0.7327, 0.09], ["Sm", 0.9189, 0.2527, 0.7343], ["O", 0.7953, 0.5631, 0.4238], ["Sm", 0.4022, 0.3611, 0.4402], ["Sm", 0.3315, 0.5197, 0.2088], ["N", 0.9757, 0.1676, 0.916], ["O", 0.1298, 0.0165, 0.5433], ["Sm", 0.2476, 0.8948, 0.4589], ["N", 0.6387, 0.8955, 0.301], ["Sm", 0.8734, 0.5728, 0.8398], ["Sm", 0.0252, 0.665, 0.3626], ["Sm", 0.611, 0.8909, 0.4872], ["O", 0.8043, 0.2901, 0.5781], ["Al", 0.8924, 0.9403, 0.7721], ["O", 0.2624, 0.5233, 0.8399], ["O", 0.0101, 0.4807, 0.3149], ["Sm", 0.7889, 0.1592, 0.9964], ["Sm", 0.3658, 0.949, 0.9451], ["Al", 0.732, 0.0743, 0.7035], ["Sm", 0.6079, 0.6435, 0.7381], ["Sm", 0.6625, 0.8573, 0.9492], ["Sm", 0.4547, 0.1026, 0.6036], ["N", 0.9143, 0.8163, 0.4199], ["Sm", 0.8205, 0.8947, 0.257], ["N", 0.7483, 0.9724, 0.8272], ["O", 0.5109, 0.7693, 0.8534], ["Sm", 0.3962, 0.825, 0.6993], ["Sm", 0.2802, 0.1514, 0.2875], ["Sm", 0.4631, 0.2796, 0.1129], ["Sm", 0.2265, 0.7996, 0.174], ["O", 0.2879, 0.4475, 0.5829], ["O", 0.9433, 0.5958, 0.0225], ["O", 0.5446, 0.4699, 0.8029], ["O", 0.0138, 0.9153, 0.8562], ["O", 0.0336, 0.3294, 0.5967], ["O", 0.4507, 0.4993, 0.0598], ["N", 0.6432, 0.0668, 0.5727], ["O", 0.0132, 0.5776, 0.5483], ["O", 0.888, 0.0658, 0.6732], ["O", 0.4207, 0.0207, 0.7722], ["Sm", 0.623, 0.4791, 0.9973], ["Sm", 0.8432, 0.6959, 0.5591], ["O", 0.9299, 0.8356, 0.6667], ["O", 0.3923, 0.8188, 0.0822], ["Sm", 0.3685, 0.6595, 0.9532], ["O", 0.8934, 0.6804, 0.2251], ["N", 0.3398, 0.3369, 0.2535], ["O", 0.3838, 0.2513, 0.9358], ["O", 0.8213, 0.8343, 0.0583], ["Sm", 0.1119, 0.4804, 0.6865], ["Sm", 0.9154, 0.4216, 0.4718], ["O", 0.2985, 0.9542, 0.2793], ["O", 0.334, 0.1812, 0.4725], ["O", 0.678, 0.4905, 0.1816], ["O", 0.1265, 0.3457, 0.0182], ["O", 0.6286, 0.2809, 0.0054], ["O", 0.6784, 0.7661, 0.6059], ["O", 0.0493, 0.6282, 0.799], ["N", 0.9678, 0.4085, 0.8412], ["O", 0.7236, 0.2091, 0.7877], ["O", 0.8267, 0.321, 0.33], ["Sm", 0.868, 0.4877, 0.1945], ["Sm", 0.1613, 0.2011, 0.5501], ["O", 0.433, 0.5476, 0.3707], ["Sm", 0.4945, 0.9553, 0.1945], ["N", 0.2371, 0.7715, 0.6033], ["Sm", 0.6298, 0.5136, 0.3612], ["O", 0.7048, 0.6302, 0.9138], ["Sm", 0.7151, 0.2038, 0.4376], ["Sm", 0.1198, 0.5312, 0.9681], ["Sm", 0.0233, 0.9914, 0.019], ["Al", 0.9834, 0.3165, 0.9712], ["N", 0.2317, 0.6276, 0.0851], ["O", 0.8833, 0.0639, 0.1341], ["O", 0.1058, 0.1893, 0.357], ["O", 0.4612, 0.1344, 0.2237], ["Sm", 0.5404, 0.156, 0.8712], ["O", 0.2102, 0.0425, 0.014], ["O", 0.2748, 0.8074, 0.8532], ["Sm", 0.651, 0.3654, 0.6615], ["Sm", 0.9455, 0.1977, 0.2595], ["O", 0.4575, 0.6609, 0.6259]]}, "structure_after_r2scan": {"lattice_angstrom": [[12.206, -0.503, -0.3], [-0.503, 11.434, 0.159], [-0.3, 0.159, 11.693]], "sites_fractional": [["O", 0.0429, 0.8074, 0.1396], ["O", 0.2417, 0.2518, 0.7679], ["O", 0.4099, 0.9228, 0.5314], ["N", 0.5886, 0.3738, 0.467], ["Sm", 0.2003, 0.2221, 0.9523], ["Sm", 0.3726, 0.4111, 0.7564], ["O", 0.8902, 0.3143, 0.0896], ["Sm", 0.1107, 0.8267, 0.7361], ["Sm", 0.3193, 0.6354, 0.4963], ["O", 0.7659, 0.5499, 0.681], ["O", 0.2121, 0.7394, 0.3539], ["Sm", 0.9574, 0.9895, 0.5045], ["N", 0.6068, 0.0311, 0.0125], ["O", 0.4917, 0.2721, 0.7001], ["O", 0.8413, 0.0681, 0.3727], ["Al", 0.915, 0.7301, 0.0924], ["Sm", 0.9182, 0.2423, 0.741], ["O", 0.8084, 0.5381, 0.4014], ["Sm", 0.4066, 0.3619, 0.4423], ["Sm", 0.3245, 0.498, 0.1912], ["N", 0.9964, 0.1695, 0.9286], ["O", 0.1341, 0.0012, 0.6009], ["Sm", 0.2345, 0.9036, 0.4695], ["N", 0.629, 0.8663, 0.2981], ["Sm", 0.8768, 0.5828, 0.8385], ["Sm", 0.0256, 0.6731, 0.3349], ["Sm", 0.5843, 0.8626, 0.4828], ["O", 0.8041, 0.2913, 0.5804], ["Al", 0.873, 0.9086, 0.7516], ["O", 0.2559, 0.5302, 0.8418], ["O", 0.0065, 0.4761, 0.2993], ["Sm", 0.7706, 0.1603, 0.0067], ["Sm", 0.349, 0.988, 0.9523], ["Al", 0.721, 0.0437, 0.6956], ["Sm", 0.6229, 0.6671, 0.7178], ["Sm", 0.6659, 0.8486, 0.9433], ["Sm", 0.4621, 0.1043, 0.5974], ["N", 0.9375, 0.8269, 0.4051], ["Sm", 0.8126, 0.888, 0.2551], ["N", 0.7227, 0.8915, 0.7651], ["O", 0.5103, 0.7495, 0.8538], ["Sm", 0.3924, 0.8292, 0.7104], ["Sm", 0.2541, 0.1431, 0.2876], ["Sm", 0.519, 0.2907, 0.1541], ["Sm", 0.2304, 0.8217, 0.1729], ["O", 0.2902, 0.4509, 0.5823], ["O", 0.9358, 0.5972, 0.0295], ["O", 0.5492, 0.4894, 0.7889], ["O", 0.9792, 0.8986, 0.8557], ["O", 0.045, 0.3222, 0.6119], ["O", 0.4392, 0.515, 0.0469], ["N", 0.6331, 0.0543, 0.5649], ["O", 0.0146, 0.5783, 0.5348], ["O", 0.871, 0.0489, 0.6738], ["O", 0.4315, 0.0238, 0.7747], ["Sm", 0.6075, 0.5036, 0.9821], ["Sm", 0.8533, 0.6832, 0.5345], ["O", 0.9288, 0.8274, 0.6486], ["O", 0.3954, 0.8517, 0.0753], ["Sm", 0.3629, 0.6784, 0.9588], ["O", 0.858, 0.6789, 0.219], ["N", 0.3586, 0.3092, 0.2521], ["O", 0.3965, 0.1986, 0.9881], ["O", 0.8337, 0.8435, 0.0475], ["Sm", 0.1143, 0.5073, 0.6888], ["Sm", 0.9275, 0.406, 0.4676], ["O", 0.3224, 0.9718, 0.286], ["O", 0.3196, 0.1734, 0.4773], ["O", 0.6432, 0.4664, 0.1876], ["O", 0.1239, 0.3651, 0.0419], ["O", 0.6399, 0.3088, 0.9914], ["O", 0.6716, 0.6998, 0.5164], ["O", 0.0516, 0.6462, 0.7993], ["N", 0.9636, 0.4125, 0.8497], ["O", 0.7247, 0.1662, 0.7966], ["O", 0.8269, 0.3069, 0.3211], ["Sm", 0.8415, 0.473, 0.1985], ["Sm", 0.1756, 0.1972, 0.5893], ["O", 0.4193, 0.5482, 0.3576], ["Sm", 0.5212, 0.9745, 0.1922], ["N", 0.232, 0.758, 0.6097], ["Sm", 0.6284, 0.5513, 0.3672], ["O", 0.7157, 0.6478, 0.9096], ["Sm", 0.7013, 0.1891, 0.4177], ["Sm", 0.1093, 0.5541, 0.976], ["Sm", 0.0023, 0.9838, 0.02], ["Al", 0.9868, 0.3185, 0.9807], ["N", 0.2364, 0.6417, 0.0958], ["O", 0.8774, 0.0583, 0.1378], ["O", 0.0903, 0.1419, 0.3828], ["O", 0.5744, 0.1534, 0.2688], ["Sm", 0.5411, 0.1748, 0.8743], ["O", 0.1949, 0.0368, 0.0465], ["O", 0.268, 0.834, 0.8575], ["Sm", 0.6606, 0.3725, 0.65], ["Sm", 0.9454, 0.1941, 0.2588], ["O", 0.4695, 0.6993, 0.6001]]}, "run_times": ["r²SCAN and HSE06 on the channel's crystal in our DFT code (8 atoms): 46 s on 16 vCPUs (Intel Xeon).", "melt, quench and vibrations of the glass with PET-MAD, 6 runs (97 atoms): 1,919 to 2,380 s each on 4 vCPUs (AMD EPYC).", "r²SCAN relaxation of the glass in our DFT code, 6 runs (97 atoms): 232 to 1,202 s each on 16 vCPUs (AMD EPYC, Intel Xeon).", "levels of the glass in our DFT code, once with HSE06 and twice with dielectric-dependent PBE0, 6 runs (97 atoms): 254 to 548 s each on 16 vCPUs (AMD EPYC, Intel Xeon).", "melt and quench of the insulator on the channel with PET-MAD, 10 runs (224 atoms): 637 to 1,278 s each on 16 vCPUs (AMD EPYC, Intel Xeon).", "r²SCAN relaxation of the stack in our DFT code, 10 runs (224 atoms): 346 to 1,030 s each on 16 vCPUs (AMD EPYC, Intel Xeon)."]}